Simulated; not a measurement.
{"subject": "Diffusion of one Co adatom on Pt(111) under 3% of biaxial compression", "series": ["Adatoms on Pt(111) under 3% of biaxial compression, in which the adatom changes", "Co adatoms on Pt(111), under strain, in which the biaxial strain changes"], "substrate": "The cell has Pt₆₄ and one adatom, in 10.77 × 10.77 Å at 60°, and is 22.3 Å high. It was cut from the fcc crystal (a = 3.926 Å in r²SCAN+rVV10), with close-packed rows along x, and its lowest 32 atoms are held. The clean slab was relaxed in each semilocal method, also from one random shake, which found nothing lower by over 0.02 eV. No other reconstruction was tried, whatever the real face does.", "method": {"r²SCAN+rVV10": "Plane-wave PAW in the DFT code, with a cutoff of 570 eV (the middle of a smooth one), 3 × 3 k-points centred on Γ, Gaussian smearing of 0.15 eV extrapolated to zero, and a dipole correction. Spin is collinear, with a free moment. Each site and saddle is converged to 0.03 eV/Å on DFT's own forces, and each saddle's DFT curvature along its path is negative or nearly zero, unless a doubt says otherwise. Forces had an SCF tolerance of 1e-6 eV an atom, which is looser than the default. Each energy had the default, and the program's search for lower electronic states.", "PBEsol": "Converged in the same way at its own lattice constant (-0.2%), with a cutoff of 420 eV. Its points began at r²SCAN+rVV10's, and it had no search of its own for other sites or paths.", "RPBE": "Converged in the same way at its own lattice constant (+1.7%), with a cutoff of 420 eV. Its points began at r²SCAN+rVV10's, and it had no search of its own for other sites or paths.", "search": "The learned potential PET-OMat-S v1.0.0, corrected to this case's 16 r²SCAN+rVV10 points, proposed the structures. From 6 unlike places it found 2 sites and traced 1 path between sites, and 4 exchanges with one surface atom, of which DFT followed the lowest if it came within about 0.6 eV of the hops. Every energy here is DFT's, but which sites a saddle joins, and the stability of each point in other directions, rest on that corrected potential. An exchange that DFT didn't follow can still end far below the adatom's lowest site.", "left_out": "The energies have no zero-point or thermal part, and no spin–orbit coupling. The cell is neutral, and the surface has no defects but those named."}, "known_errors": ["No measurement on a strained, capped, alloyed or partly covered metal was compared. Against 87 measured barriers on flat faces, mostly of metals, r²SCAN+rVV10's median error is 26% (0.08 eV), more often too high than too low, which misses our mark of 20%. Between cases that share an adatom or a substrate and differ by over 0.1 eV, it has the right order in 169 of 186 pairs, with a mean error of 47% of the mean difference. The measurements have errors too, and those of different laboratories sometimes differ severalfold. On the 67 that all three have, the median errors are 25% in r²SCAN+rVV10, 26% in PBEsol and 19% in RPBE.", "Against 26 measured adsorption energies of metal atoms, nearly all on metals, r²SCAN+rVV10's median error is 26% (0.53 eV; always guessing the measured median gives 15%), and it binds too strongly in 21. That misses our mark of 10%.", "A harder search from other starts, begun on another potential, was made for 24 random cases of this sort. It changed none of 31 barriers by over 0.03 eV, and 2 more had a value in only one of the searches. Rearranged structures are only met by chance, and it met one over 0.1 eV below the usual search's lowest in 1 of those cases. In one its lowest site was 1.6 eV (20%) higher.", "In 15 random cases on flat metals, two more layers with a finer k-mesh and more vacuum changed barriers by a mean of 0.01 eV (2% of their mean size) and at most 0.03 eV, and adsorption energies by a mean of 0.04 eV (1% or less of their mean size) and at most 0.14 eV. In 1 case the larger cell gave no barrier. In one more the two cells' lowest sites were unlike structures, 2.8 eV apart.", "In 11 random cases on flat metals, a wider cell changed barriers by a mean of 0.01 eV (3% of their mean size) and at most 0.07 eV, and adsorption energies by a mean of 0.04 eV (1% of their mean size) and at most 0.11 eV. In one more the two cells' lowest sites were unlike structures, 1.1 eV apart."], "meanings": "An adsorption energy is from the clean slab and the free atom, and is negative where the atom binds. A barrier for hopping is the highest saddle on the lowest route that was found from the adatom's lowest site to a copy of it, less that site's energy. A structure counts as rearranged, and not as a site, if an atom of the slab has left its place, or if the adatom lies over 2 Å below where it would touch the slab from above (by covalent radii).", "doubts": ["Some of these results are doubtful; see the notes after them."], "energies_eV": {"barrier for hopping, in the easiest direction": {"r²SCAN+rVV10": 0.176, "PBEsol": 0.206, "RPBE": 0.163}, "adsorption energy": {"r²SCAN+rVV10": -4.065, "PBEsol": -4.343, "RPBE": -3.294}}, "agreement_between_methods": ["The barrier for hopping spans 0.043 eV among these 3 methods, or 24% of their mean size.", "The adsorption energy spans 1.049 eV among these 3 methods, or 27% of their mean size.", "They agree on the sign of each energy that more than one of them gives."], "rates_per_second": {"about": "At 25, 100, 250 and 400 °C, for crossing one copy of that saddle from the site that its barrier counts from, by transition-state theory with no tunnelling or recrossing. Every method takes r²SCAN+rVV10's prefactors, which treat the adatom alone, on a held slab, as a quantum harmonic oscillator. The prefactors haven't been checked against measurements, and an error of 0.1 eV in a barrier changes a rate 49-fold at 25 °C and 5.6-fold at 400 °C.", "hopping, in the easiest direction": {"prefactor": "2.6e12, 2.5e12, 2.5e12, 2.5e12 (from vibrations of 3.2, 3.4 and 7.1 THz at the site, and 4.4 and 7.0 THz across the saddle)", "note": "The barrier is under 3 kT from 400 °C in RPBE. The motion is then no longer by separate hops, and the rate is only a scale.", "r²SCAN+rVV10": "2.7e9, 1.1e10, 5.1e10, 1.2e11", "PBEsol": "8.4e8, 4.2e9, 2.6e10, 7.3e10", "RPBE": "4.5e9, 1.6e10, 6.8e10, 1.5e11", "fastest_over_slowest": "5.3, 3.8, 2.6, 2.1"}}, "routes_in_r²SCAN+rVV10": {"barrier for hopping, in the easiest direction": "Routes of this height span the whole plane. On the corrected potential one of them has 2 moves, of 1.5 and 1.6 Å, and advances by (1.4, -2.3) Å."}, "sites_and_saddles_in_r²SCAN+rVV10": {"lowest site": {"place": "an fcc hollow (above no atom of the second layer)", "nearest_neighbours_A": "2 Pt at 2.43, 1 Pt at 2.45", "height_over_the_clean_slab's_outermost_atom_A": 1.93, "most_displaced_atom_of_the_slab": "Pt, by 0.11 Å", "adatom's_Bader_charge_e": 0.67, "adatom's_Hirshfeld_moment_muB": 2.46, "cell's_moment_muB": 3.43, "change_in_the_work_function_eV": -0.87, "atoms_around_the_adatom_A": "Co 0.00 0.00 0.00; Pt -1.36 -0.80 -1.84; Pt 0.02 1.58 -1.84; Pt 1.41 -0.81 -1.84; Pt -2.68 1.55 -1.93; Pt 0.02 -3.13 -1.93; Pt 2.72 1.55 -1.93"}, "saddle of the hop": {"energy_over_the_lowest_site_eV": 0.176, "place": "a bridge", "nearest_neighbours_A": "2 Pt at 2.38", "height_over_the_clean_slab's_outermost_atom_A": 1.88, "most_displaced_atom_of_the_slab": "Pt, by 0.17 Å", "adatom's_Bader_charge_e": 0.67, "adatom's_Hirshfeld_moment_muB": 2.45, "cell's_moment_muB": 3.33, "change_in_the_work_function_eV": -0.81, "adatom's_rough_share_of_the_motion_along_the_path": 0.87, "atoms_around_the_adatom_A": "Co 0.00 0.00 0.00; Pt 0.70 1.23 -1.91; Pt -0.72 -1.22 -1.91; Pt 2.00 -1.15 -1.73; Pt -2.01 1.17 -1.73; Pt 0.67 -3.51 -1.89; Pt 3.38 1.17 -1.89; Pt -3.39 -1.16 -1.89; Pt -0.69 3.52 -1.89"}, "other site 1": {"energy_over_the_lowest_site_eV": 0.007, "place": "an hcp hollow (above an atom of the second layer)", "nearest_neighbours_A": "2 Pt at 2.43, 1 Pt at 2.46", "height_over_the_clean_slab's_outermost_atom_A": 1.92, "most_displaced_atom_of_the_slab": "Pt, by 0.09 Å", "adatom's_Bader_charge_e": 0.68, "adatom's_Hirshfeld_moment_muB": 2.49, "cell's_moment_muB": 3.55, "change_in_the_work_function_eV": -0.87, "atoms_around_the_adatom_A": "Co 0.00 0.00 0.00; Pt 1.38 0.77 -1.84; Pt -1.38 0.77 -1.84; Pt 0.00 -1.62 -1.85; Pt 0.00 3.09 -1.92; Pt 2.70 -1.59 -1.92; Pt -2.70 -1.59 -1.92"}}, "clean_surface": {"work_function_eV": {"r²SCAN+rVV10": 5.86, "PBEsol": 5.83, "RPBE": 5.59}, "top_layer's_d_band_centre_from_the_Fermi_level_eV": {"r²SCAN+rVV10": {"Pt": -2.46}}}, "free_atom": {"moment_muB": {"r²SCAN+rVV10": 3.0, "PBEsol": 3.0, "RPBE": 3.0}}, "notes_on_the_results": {"doubts": ["For the clean slab, the program warned in r²SCAN+rVV10 that it couldn't rule out a lower magnetic state."]}, "run_times": ["r²SCAN+rVV10 relaxation of a bulk metal in the DFT code (1 atoms): 10 s on 8 vCPUs (AMD EPYC).", "r²SCAN+rVV10 relaxation of a clean slab (64 atoms): 1,157 s on 16 vCPUs (AMD EPYC).", "search for sites and paths on the learned potential PET-OMat-S v1.0.0 (65 atoms): 837 s on 8 vCPUs (AMD EPYC).", "r²SCAN+rVV10 single points that steer the search in the DFT code, 4 runs (65 atoms): 757 to 1,015 s each on 16 vCPUs (AMD EPYC 9755, Intel Xeon, Intel Xeon 6975P-C).", "search for sites and paths on the learned potential PET-OMat-S v1.0.0, corrected to the DFT points so far, 3 runs (65 atoms): 71 to 231 s each on 8 vCPUs (AMD EPYC).", "r²SCAN+rVV10 points that settle a minimum, and its search for lower states, in the DFT code, 2 runs (65 atoms): 2,011 to 2,068 s each on 16 vCPUs (Intel Xeon).", "r²SCAN+rVV10 points that settle a saddle, and its search for lower states, in the DFT code (65 atoms): 6,391 s on 16 vCPUs (Intel Xeon).", "r²SCAN+rVV10 single point of a clean slab, with the search for lower states, in the DFT code (64 atoms): 2,560 s on 16 vCPUs (Intel Xeon).", "r²SCAN+rVV10 states of a free atom in the DFT code (1 atoms): 275 s on 8 vCPUs (AMD EPYC).", "r²SCAN+rVV10 single points for the adatom's vibrations in the DFT code, 2 runs (65 atoms): 1,923 to 2,497 s each on 16 vCPUs (Intel Xeon 6975P-C).", "PBEsol relaxation of a bulk metal in the DFT code (1 atoms): 7 s on 8 vCPUs (AMD EPYC).", "PBEsol relaxation of a clean slab, 2 runs (64 atoms): 22 to 291 s each on 16 vCPUs (AMD EPYC, Intel Xeon 6975P-C).", "PBEsol single point of a clean slab, with the search for lower states, in the DFT code (64 atoms): 291 s on 16 vCPUs (AMD EPYC 9755).", "PBEsol states of a free atom in the DFT code (1 atoms): 26 s on 8 vCPUs (AMD EPYC).", "PBEsol points that settle a minimum, and its search for lower states, in the DFT code, 2 runs (65 atoms): 303 to 507 s each on 16 vCPUs (AMD EPYC, Intel Xeon).", "PBEsol points that settle a saddle, and its search for lower states, in the DFT code (65 atoms): 680 s on 16 vCPUs (Intel Xeon).", "RPBE relaxation of a bulk metal in the DFT code (1 atoms): 8 s on 8 vCPUs (AMD EPYC).", "RPBE relaxation of a clean slab, 2 runs (64 atoms): 16 to 419 s each on 16 vCPUs (AMD EPYC, Intel Xeon 6975P-C).", "RPBE single point of a clean slab, with the search for lower states, in the DFT code (64 atoms): 223 s on 16 vCPUs (AMD EPYC).", "RPBE states of a free atom in the DFT code (1 atoms): 30 s on 8 vCPUs (AMD EPYC).", "RPBE points that settle a minimum, and its search for lower states, in the DFT code, 2 runs (65 atoms): 589 to 2,816 s each on 16 vCPUs (AMD EPYC, Intel Xeon).", "RPBE points that settle a saddle, and its search for lower states, in the DFT code (65 atoms): 421 s on 16 vCPUs (AMD EPYC)."]}